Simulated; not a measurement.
{"formula": "C18H26Cl2N2", "space_group": "P-1", "property": "spin–orbit splittings at the band edges", "method": {"name": "r²SCAN with spin–orbit coupling", "program": "dft", "known_error": "In our tests on 11 semiconductors with no atom heavier than tellurium, r²SCAN's split-off energies were typically 5% under the measured ones (in Carrier and Wei, arXiv:cond-mat/0403409), while its gaps are usually too narrow, and its spin splittings have had only one test against measurement (Sakano et al., arXiv:1205.3005)."}, "notes": ["The bands, and so the gap, were made self-consistent with spin–orbit coupling, with no atom moved.", "The crystal has an inversion, which with time reversal keeps every level twofold, so no band's spins are split.", "Coordinates of k are in the reciprocal axes of the conventional cell.", "The remaining notes are on the crystal's structure and ground state.", "In a crystal of molecules, the gap in r²SCAN+rVV10 was typically 35 to 45% narrower than by G₀W₀ in our tests."], "structure": {"cell": {"a": 5.808, "b": 6.084, "c": 12.891, "alpha": 88.61, "beta": 79.3, "gamma": 73.87}, "sites": [["C", "2i", 0.0095, 0.0731, 0.0426], ["C", "2i", 0.0657, 0.3581, 0.1938], ["C", "2i", 0.088, 0.7813, 0.7765], ["C", "2i", 0.0813, 0.0387, 0.6278], ["C", "2i", 0.1167, 0.9213, 0.8549], ["C", "2i", 0.1819, 0.6166, 0.5902], ["C", "2i", 0.1911, 0.3456, 0.0915], ["C", "2i", 0.2083, 0.799, 0.6629], ["C", "2i", 0.4811, 0.7752, 0.6547], ["H", "2i", -0.0085, 0.6266, 0.5896], ["H", "2i", 0.1149, 0.9355, 0.3647], ["H", "2i", 0.095, 0.4747, 0.2484], ["H", "2i", 0.1081, 0.1706, 0.6763], ["H", "2i", 0.1596, 0.0596, 0.5456], ["H", "2i", 0.2374, 0.0297, 0.8341], ["H", "2i", 0.2732, 0.4455, 0.6136], ["H", "2i", 0.2747, 0.2083, 0.9444], ["H", "2i", 0.2677, 0.6403, 0.5095], ["H", "2i", 0.3185, 0.4452, 0.0652], ["H", "2i", 0.4404, 0.2058, 0.4278], ["H", "2i", 0.428, 0.3942, 0.3201], ["H", "2i", 0.4851, 0.0948, 0.2978], ["N", "2i", 0.1623, 0.2068, 0.0193], ["Cl", "2i", 0.4795, 0.7295, 0.1677]], "relaxed_in": "r²SCAN+rVV10", "starting_structure": "a measured one from the Crystallography Open Database"}, "values": {"r²SCAN_gap_without_the_coupling_eV": 2.5, "r²SCAN_gap_with_the_coupling_eV": 2.49, "valence_top_at": "zone-boundary point k = (0.5, 0.5, 0.5)", "conduction_bottom_at": "Γ", "valence_spin_splitting_meV": 0, "valence_spin_splitting_coefficient_α_eV_Å": 0, "conduction_spin_splitting_meV": 0, "conduction_spin_splitting_coefficient_α_eV_Å": 0}, "ground_state": {"method": "r²SCAN+rVV10", "program": "dft", "energy_above_hull_meV_per_atom": 128, "magnetic_order": "none"}, "notes_on_the_results": {"notes": ["Without the coupling, neither edge is a threefold level that lies clear of the other bands, so no split-off energy is given.", "The remaining notes are on the crystal's structure and ground state.", "Its volume ends 6% smaller than in the measured structure from which it began. The calculation leaves out thermal and zero-point expansion."]}, "run_times": {"this_property": ["r²SCAN single point, 2 runs (48 atoms): 9 s (24 k-points) and 26 s (112 k-points) on 16 vCPUs (Intel Xeon).", "r²SCAN single point with band energies, 2 runs (48 atoms, 24 k-points): 18 s (bands at 60 k-points) and 20 s (bands at 108 k-points) on 16 vCPUs (Intel Xeon).", "r²SCAN+SOC single point with band energies (48 atoms, 24 k-points, with a search for the band edges over many further k-points): 30 s on 16 vCPUs (Intel Xeon).", "Together these used 27 vCPU-minutes."]}}